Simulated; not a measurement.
{"defect": "a vacancy of O", "passivant": "2 H", "place": "1.2 Å into the amorphous Hf₀.₅Zr₀.₅O₂ from interface 1, amorphous Hf₀.₅Zr₀.₅O₂ under amorphous SiO₂", "stack": "amorphous Hf₀.₅Zr₀.₅O₂ on amorphous SiO₂", "series": ["the passivants of one O vacancy (at O222, a vacancy of O) in a stack of amorphous Hf₀.₅Zr₀.₅O₂ on amorphous SiO₂, by the passivant", "2 H, at the vacancy that O222 leaves in a stack of amorphous HfO₂ on amorphous SiO₂, and in stacks of the same bonding, by the share of Zr among Hf and Zr"], "model": "The clean cell has 225 atoms and is 11.0 × 11.0 Å in the plane. It repeats 12 Å of amorphous Hf₀.₅Zr₀.₅O₂ and 12 Å of amorphous SiO₂, with no vacuum. The periodic stack has 12 Å of amorphous Hf₀.₅Zr₀.₅O₂ and 12 Å of amorphous SiO₂, with two abrupt interfaces and no hydrogen. Both glasses were melted and quenched together, with walls to keep their cations from mixing, on the learned potential NEP89, and then annealed on the learned potential PET-MAD, while a restraint kept the layers from polarising along the normal. This one was chosen from 12 that r²SCAN relaxed, by their energies, gaps, built-in fields and odd coordinations. It was made with Hf, of which Zr then replaced half. r²SCAN aged it by keeping whichever of 483 local disturbances lowered it, and relaxed its atoms and its period at a fixed area. It is one model of many possible local structures.", "method": "Plane-wave PAW DFT in our DFT code, with waves that fade out about a cutoff of 510 eV and end at 561, the one k-point (¼, ¼, ¼) and 0.01 eV of Gaussian smearing. The meta-GGA r²SCAN and the screened hybrid HSE06 each relaxed all the atoms, at a fixed lattice. The learned potential PET-MAD, which knows no charge, relaxed 34 starts of the bare defect and 156 with the passivant, and proposed their forms. Rough neutral single points, and then the relaxed states' orbitals, suggested which charges could be stable with the Fermi level between about -0.8 and 6.7 eV on HSE06's scale below. No charge past ±4 was tried, nor past ±2 in a cell that differs from the clean one only by an O atom or an added H. r²SCAN relaxed the likeliest forms, and any that were built by rule, with the charge +2, +1 or 0 when bare and +4, +3, +2, +1 or 0 with the passivant. In each charge that the bare defect or the passivated one held, it also relaxed any new form among the lowest two that another learned potential found from those forms and 32 or more distortions. For the bare and the passivated defect that search had two rounds, whose starts and forms are counted together, repeats included. The second had more and other distortions, and handed up to twice as many forms to r²SCAN. HSE06 relaxed the lowest of them, and further starts. Each charge's lowest state was then solved again with a free spin and a search for lower electronic states. A charge counts only if it stays at the defect, and its periodic images are removed by this study's own solution of Komsa and Pasquarello's model for layered dielectrics. The single points are only of the charges that HSE06 holds. So small a cell can't show a shallow level. A layer's band edges are calculated apart, in the same functional on a k-mesh, and lined up by the potential at its inner atoms. They are the bulk material's, and lack a thin layer's confinement, though a monolayer's are those of the lone sheet. A crystal's have r²SCAN's shift from spin–orbit coupling, which nothing else has, and a glass's lie in the tails of its bands. No energy has vibrations or temperature.", "known_errors": "Against 10 measured activation energies of H₂'s reaction with dangling bonds and of the H's loss, with zero-point terms, HSE06 was 0.35 eV off on average (16% of their size). That missed our marks, but beat predicting no change between like cases. The others' mean misses were: HISS 0.36 eV (17%), r²SCAN 0.39 eV (18%). At the Si and Ge of a channel, its barriers counted from H₂ in the gas were on average 0.33 eV too low (21%), and its energies to free an H atom 0.48 eV too high (18%). Some of the measured barriers count from H₂ dissolved in the oxide, which could move that first error by 0.1 eV (6%) either way. Those are all in Si, SiGe, SiC or SiO₂, and no other material's, passivant's or step's energy was checked. r²SCAN's anharmonic X–H stretches were on average 2.6% from 12 measured ones, some of them on free surfaces. That failed our check, as it did no better between like cases than predicting no change. Against 10 measured levels of dangling bonds at Si and SiC under SiO₂, HSE06 was 0.58 eV off on average (28% of the gap). That failed our check, as it did no better between like cases than predicting no change. On Si its +1/0 levels were on average 0.31 eV too low (28%), and its 0/−1 levels 0.13 eV too high (12%). On SiC those of a C adatom over a second-layer C, which may not be the measured centre, were 2.01 eV too high (62%). Against 46 measured levels of main-group defects in bulk crystals, placed in the middle of such stacks' channels, HSE06 gave a value for 43, and was 0.13 eV off on average (7% of the gap). That missed our marks, but beat predicting no change between like cases. Against 24 measured levels of transition metals placed likewise, HSE06 was 0.18 eV off on average (13% of the gap). That passed our check. Against 9 measured levels in insulators, which are less surely assigned, HSE06 gave a value for 7, and was 0.54 eV off on average (8% of the insulator's calculated gap), mostly too low. That missed our marks, but beat predicting no change between like cases. Against 36 measured valence offsets at insulators, HSE06 was 0.73 eV off on average (36% of their size), mostly too low. That missed our marks, but beat predicting no change between like cases. HSE06's isotropic hyperfine couplings were a median of 22% from 9 measured ones. That missed our marks, but beat predicting no change between like cases. A 4×4 k-mesh moved r²SCAN's formation energies of seven defects by up to 0.03 eV (about 1%) in a stack on Si that is 12 Å wide, and a Si vacancy's by 0.18 eV (about 5%) in one of 11 Å. The search for forms had one round unless the method says two, and it can miss a lower one, above all in a glass. After one round, a harder search put some charge over 0.1 eV lower in r²SCAN in 18 of 70 random defects, by 0.55 eV on average (19% of those formation energies) and up to 1.3. After two, a third round did so in 8 of 50 others, by 0.47 eV on average (23% of those formation energies) and up to 1.0. A state with fewer than two unpaired electrons had our DFT code's light search for lower electronic states, and its standard one lowered none of 180 such states. In 139 defects, VASP's r²SCAN levels on the same structures differed by 0.02 eV on average (0.8% of the first layer's HSE06 gap). In 73 cases drawn at random, a wider search from another seed found a passivated form over 0.1 eV lower in r²SCAN for 21, by up to 3.44 eV (74% of its binding energy). In 69 cases, VASP's r²SCAN binding energy on the same structures differed by 0.03 eV on average (0.5%).", "notes": ["In HSE06's charge +4 the passivant has left the vacancy's neighbours, and bonds only to O50 and O72. That charge's energies and levels are those of the open vacancy with the passivant beside it.", "In HSE06's charge +3 the passivant has left the vacancy's neighbours, and bonds only to O50 and O72. That charge's energies and levels are those of the open vacancy with the passivant beside it.", "The lone interstitial: In HSE06's charge +2 it brings the new bond O189–H226. In HSE06's charge +1 it brings the new bond O119–H226. In HSE06's charge −2 it brings the new bonds Hf6–O79, Hf8–H226, Zr9–O100, Zr9–H226, Hf14–O50 and Zr17–O163.", "Bare: In r²SCAN charge +2 lies 0.85 eV lower, by its relaxation alone, once the defect has moved to a site nearby, which isn't counted here.", "Bare: No vacancy was annealed. An ionic glass can close up around an ionised one, so charge +2 may reach lower forms, which would raise its levels. In two bulk cells of amorphous IGZO, anneals gained 0.5 to 0.9 eV, though much of that may have been the glass's own ageing.", "With the passivant: In r²SCAN charge +4 lies 0.89 eV lower, by its relaxation alone, once the defect has moved to a site nearby, which isn't counted here.", "With the passivant: In charge +4 it lies 0.1 Å into the amorphous Hf₀.₅Zr₀.₅O₂ from interface 1, amorphous Hf₀.₅Zr₀.₅O₂ under amorphous SiO₂.", "With the passivant: In charge +3 it lies 0.1 Å into the amorphous Hf₀.₅Zr₀.₅O₂ from interface 1, amorphous Hf₀.₅Zr₀.₅O₂ under amorphous SiO₂."], "conventions": "Edges, levels and orbitals count from each functional's own valence edge of amorphous Hf₀.₅Zr₀.₅O₂, where that layer comes nearest to the bare defect, though a lone interstitial inside that layer counts from the edge at its own place. A built-in field makes that edge vary with depth, which moves any energy that changes the charge. A binding energy is what it takes to remove the passivant, and a reaction energy is negative where passivation gives energy off. An energy at an edge or at mid-gap has the Fermi level there in amorphous Hf₀.₅Zr₀.₅O₂, and each defect in its lowest held charge. Atoms keep their numbers in the clean stack, added ones follow those, and z runs across the layers. Each near atom is at its periodic image nearest the defect, so a bond may cross the cell's edge. An IAO charge is an atom's charge in our DFT code's intrinsic atomic orbitals.", "band_edges_eV": {"HSE06": {"amorphous Hf₀.₅Zr₀.₅O₂": {"valence": 0.0, "conduction": 5.31}, "amorphous SiO₂": {"valence": -0.76, "conduction": 6.71}}, "HISS": {"amorphous Hf₀.₅Zr₀.₅O₂": {"valence": 0.0, "conduction": 6.11}, "amorphous SiO₂": {"valence": -0.87, "conduction": 7.67}}, "TASK": {"amorphous Hf₀.₅Zr₀.₅O₂": {"valence": 0.0, "conduction": 5.0}, "amorphous SiO₂": {"valence": -0.76, "conduction": 7.73}}, "r²SCAN": {"amorphous Hf₀.₅Zr₀.₅O₂": {"valence": 0.0, "conduction": 4.22}, "amorphous SiO₂": {"valence": -0.66, "conduction": 5.71}}}, "binding_energy_eV": {"against 2 free H atoms": {"with both in charge +2": {"HSE06": 4.88, "HISS": 5.03, "r²SCAN": 5.16}, "at the valence edge": {"HSE06": 10.06, "HISS": 11.19, "r²SCAN": 8.61}, "at mid-gap": {"HSE06": 4.88, "HISS": 5.08, "r²SCAN": 5.16}}, "against 2 separate atoms of interstitial H, as found at one place 4.5 Å into the amorphous Hf₀.₅Zr₀.₅O₂": {"at the valence edge, where HSE06 gives that the charge +2": {"HSE06": -2.17, "r²SCAN": -1.71}, "at the conduction edge, where HSE06 gives that the charge −2": {"HSE06": -4.75}}}, "reaction_energy_at_mid-gap_eV": {"exchanging atoms with H₂ molecules": {"HISS": -0.56}}, "effect on the gap of amorphous Hf₀.₅Zr₀.₅O₂": {"bare, it has a deep level in the gap; with the passivant, it has a deep level in the gap, but in charge +4 the passivant has left the vacancy": ["HSE06", "HISS", "TASK", "r²SCAN"]}, "lowest_held_charges_as_the_Fermi_level_rises_through_that_gap": {"bare": {"HSE06": ["+2", "0"], "HISS": ["+2", "0"], "TASK": ["+2", "0"], "r²SCAN": ["+2", "0"]}, "passivated": {"HSE06": ["+4", "+2"], "HISS": ["+4", "+2"], "TASK": ["+4", "+2"], "r²SCAN": ["+4", "+2"]}}, "charge_transition_levels_eV": {"bare": {"+2/+1, which are never the lowest together in HSE06": {"HSE06": 4.11, "HISS": 4.61, "TASK": 3.79, "r²SCAN": 3.22}, "+2/0": {"HSE06": 3.94, "HISS": 4.49, "TASK": 3.61, "r²SCAN": 3.14}, "+1/0, which are never the lowest together in HSE06": {"HSE06": 3.77, "HISS": 4.37, "TASK": 3.44, "r²SCAN": 3.06}}, "passivated": {"+4/+3, which are never the lowest together in HSE06": {"HSE06": 4.24, "HISS": 4.9, "TASK": 3.88, "r²SCAN": 3.47}, "+4/+2": {"HSE06": 2.59, "HISS": 3.08, "TASK": 2.06, "r²SCAN": 1.72}, "+3/+2, which are never the lowest together in HSE06": {"HSE06": 0.95, "HISS": 1.25, "TASK": 0.24, "r²SCAN": -0.02}}}, "agreement_of_the_functionals": {"spread_of_the_binding_energy_at_mid-gap": "0.28 eV, or 6% of HSE06's binding energy", "all_give_the_reaction_with_the_elements_one_sign": true}, "bare_at_mid-gap_in_HSE06": [{"charge": "+2", "net_spin_moment_mu_B": 0, "atoms": [{"atom": "Hf24", "bonds_angstrom": {"O72": 1.947, "O191": 2.017, "O162": 2.036, "O195": 2.075, "O80": 2.076}, "iao_charge": 1.65, "iao_charge_in_the_clean_stack": 1.61}, {"atom": "Hf40", "bonds_angstrom": {"O46": 1.953, "O207": 2.058, "O114": 2.059, "O209": 2.078, "O198": 2.086}, "iao_charge": 1.69, "iao_charge_in_the_clean_stack": 1.68}, {"atom": "Hf20", "bonds_angstrom": {"O50": 1.998, "O195": 2.074, "O91": 2.1, "O69": 2.139, "O106": 2.15, "O109": 2.163}, "iao_charge": 1.52, "iao_charge_in_the_clean_stack": 1.57}, {"atom": "Zr3", "bonds_angstrom": {"O78": 1.927, "O80": 2.004, "O120": 2.026, "O79": 2.031, "O109": 2.173}, "iao_charge_in_the_clean_stack": 1.61}, {"atom": "O114", "bonds_angstrom": {"Hf40": 2.059, "Hf36": 2.072, "Zr25": 2.229}, "bond_angles_degrees": [102.7, 106.7, 108.6], "iao_charge": -0.8, "iao_charge_in_the_clean_stack": -0.82}, {"atom": "Hf10", "bonds_angstrom": {"O179": 1.926, "O215": 2.013, "O177": 2.016, "O91": 2.035, "O195": 2.383}, "iao_charge": 1.62, "iao_charge_in_the_clean_stack": 1.59}, {"atom": "O220", "bonds_angstrom": {"Zr17": 2.009, "Hf8": 2.127, "Zr25": 2.143}, "bond_angles_degrees": [105.3, 119.7, 122.9], "iao_charge": -0.79, "iao_charge_in_the_clean_stack": -0.8}, {"atom": "Zr17", "bonds_angstrom": {"O194": 1.951, "O220": 2.009, "O219": 2.037, "O56": 2.067, "O211": 2.113}, "iao_charge": 1.61, "iao_charge_in_the_clean_stack": 1.6}], "distances_across_the_defect_angstrom": {"Hf24–Hf20": 3.67, "Hf24–Hf40": 4.73, "Hf40–Hf20": 4.83}, "new_bonds_angstrom": {"Hf14–O171": 2.56, "Hf40–O209": 2.08}, "broken_bonds_angstrom": {"Zr3–O114": 3.23, "Hf10–O220": 3.08, "Zr17–O78": 3.18, "Zr33–O195": 3.03, "Hf40–O50": 3.15}, "largest_move_of_a_host_atom_angstrom": {"within 5 Å": 1.15, "beyond": 0.8}, "included_correction_for_periodic_images_eV": 0.15}], "passivated_in_HSE06": [{"charge": "+4", "net_spin_moment_mu_B": 0, "atoms": [{"atom": "H226", "bonds_angstrom": {"O50": 0.967}, "iao_charge": 0.4}, {"atom": "H227", "bonds_angstrom": {"O72": 0.974}, "iao_charge": 0.42}, {"atom": "Hf24", "bonds_angstrom": {"O80": 1.978, "O191": 1.981, "O162": 2.006, "O195": 2.032, "O72": 2.198}, "iao_charge": 1.68, "iao_charge_in_the_clean_stack": 1.61}, {"atom": "Hf40", "bonds_angstrom": {"O46": 1.967, "O207": 2.045, "O114": 2.055, "O209": 2.064, "O198": 2.092}, "iao_charge": 1.67, "iao_charge_in_the_clean_stack": 1.68}, {"atom": "Hf20", "bonds_angstrom": {"O106": 2.032, "O69": 2.081, "O195": 2.082, "O91": 2.106, "O109": 2.107, "O50": 2.229}, "iao_charge_in_the_clean_stack": 1.57}, {"atom": "Zr3", "bonds_angstrom": {"O78": 1.914, "O120": 2.019, "O79": 2.033, "O80": 2.044, "O109": 2.17}, "iao_charge": 1.57, "iao_charge_in_the_clean_stack": 1.61}, {"atom": "O114", "bonds_angstrom": {"Hf40": 2.055, "Hf36": 2.065, "Zr25": 2.249}, "bond_angles_degrees": [102.8, 105.9, 108.6], "iao_charge": -0.8, "iao_charge_in_the_clean_stack": -0.82}, {"atom": "Hf10", "bonds_angstrom": {"O179": 1.945, "O177": 1.995, "O215": 2.004, "O91": 2.023, "O195": 2.435}, "iao_charge": 1.62, "iao_charge_in_the_clean_stack": 1.59}], "distances_across_the_defect_angstrom": {"Hf24–Hf20": 3.64, "Hf24–Hf40": 4.8, "Hf40–Hf20": 4.92}, "new_bonds_angstrom": {"Hf14–O171": 2.52, "Hf40–O209": 2.06, "O50–H226": 0.97, "O72–H227": 0.97}, "broken_bonds_angstrom": {"Zr3–O114": 3.24, "Hf10–O220": 3.06, "Zr17–O78": 3.21, "Zr33–O195": 3.19, "Hf40–O50": 3.02}, "largest_move_of_a_host_atom_angstrom": {"within 5 Å": 1.2, "beyond": 0.74}, "included_correction_for_periodic_images_eV": 0.75}, {"charge": "+3", "net_spin_moment_mu_B": 1, "atoms": [{"atom": "H226", "bonds_angstrom": {"O50": 0.967}, "iao_charge": 0.4}, {"atom": "H227", "bonds_angstrom": {"O72": 0.97}, "iao_charge": 0.42}, {"atom": "Hf24", "bonds_angstrom": {"O80": 1.964, "O191": 1.996, "O162": 2.021, "O195": 2.025, "O72": 2.202}, "iao_charge": 1.66, "iao_charge_in_the_clean_stack": 1.61}, {"atom": "Hf40", "bonds_angstrom": {"O46": 1.974, "O114": 2.048, "O207": 2.048, "O209": 2.066, "O198": 2.089}, "iao_charge": 1.68, "iao_charge_in_the_clean_stack": 1.68}, {"atom": "Hf20", "bonds_angstrom": {"O106": 2.036, "O69": 2.082, "O195": 2.091, "O91": 2.103, "O109": 2.107, "O50": 2.209}, "iao_charge_in_the_clean_stack": 1.57}, {"atom": "Hf6", "bonds_angstrom": {"O119": 2.062, "O107": 2.108, "O77": 2.151, "O98": 2.156, "O171": 2.223, "O80": 2.341, "O191": 2.394}, "iao_charge": 1.45, "iao_charge_in_the_clean_stack": 1.59}, {"atom": "Zr3", "bonds_angstrom": {"O78": 1.917, "O79": 2.017, "O120": 2.019, "O80": 2.033, "O109": 2.187}, "iao_charge": 1.57, "iao_charge_in_the_clean_stack": 1.61}, {"atom": "O114", "bonds_angstrom": {"Hf40": 2.048, "Hf36": 2.06, "Zr25": 2.259}, "bond_angles_degrees": [102.3, 107.1, 107.8], "iao_charge": -0.8, "iao_charge_in_the_clean_stack": -0.82}], "distances_across_the_defect_angstrom": {"Hf24–Hf20": 3.68, "Hf24–Hf40": 4.9, "Hf40–Hf20": 4.93}, "new_bonds_angstrom": {"Hf14–O171": 2.49, "Hf40–O209": 2.07, "O50–H226": 0.97, "O72–H227": 0.97}, "broken_bonds_angstrom": {"Zr3–O114": 3.27, "Hf10–O220": 3.06, "Zr17–O78": 3.26, "Zr33–O195": 3.17, "Hf40–O50": 3.04}, "largest_move_of_a_host_atom_angstrom": {"within 5 Å": 1.21, "beyond": 0.75}, "hirshfeld_spins": {"Hf6": 0.26, "Hf34": 0.25, "Zr23": 0.16, "O180": 0.04}, "hyperfine_couplings_MHz": [{"atom": "Zr23", "isotope": "Zr-91", "isotropic": 26.9, "principal_values": [16.4, 30.2, 34.0]}, {"atom": "Hf6", "isotope": "Hf-177", "isotropic": -18.2, "principal_values": [-26.4, -21.5, -6.7]}, {"atom": "Hf34", "isotope": "Hf-177", "isotropic": -9.4, "principal_values": [-19.1, -12.2, 3.0]}, {"atom": "O180", "isotope": "O-17", "isotropic": -4.8, "principal_values": [-16.1, 0.5, 1.3]}], "localised_orbitals": [{"eV": 3.2, "spin": "up", "filling": 1.0, "share_on_the_near_atoms": 0.29, "largest_shares": {"Hf6": 0.21, "Hf34": 0.2, "Zr23": 0.12, "O77": 0.07}}], "included_correction_for_periodic_images_eV": 0.51}, {"charge": "+2", "net_spin_moment_mu_B": 0, "atoms": [{"atom": "H226", "bonds_angstrom": {"O215": 0.999}, "iao_charge": 0.36}, {"atom": "H227", "bonds_angstrom": {"Hf24": 1.945, "Hf20": 2.035}, "bond_angles_degrees": [106.3], "iao_charge": -0.28}, {"atom": "Hf24", "bonds_angstrom": {"O72": 1.94, "H227": 1.945, "O162": 1.996, "O80": 2.007, "O191": 2.128, "O195": 2.581}, "iao_charge": 1.57, "iao_charge_in_the_clean_stack": 1.61}, {"atom": "Hf40", "bonds_angstrom": {"O46": 1.978, "O50": 2.084, "O198": 2.126, "O114": 2.137, "O209": 2.248, "O207": 2.309}, "iao_charge": 1.71, "iao_charge_in_the_clean_stack": 1.68}, {"atom": "Hf20", "bonds_angstrom": {"H227": 2.035, "O69": 2.172, "O80": 2.177, "O106": 2.181, "O91": 2.185, "O195": 2.194, "O50": 2.309, "O109": 2.328}, "iao_charge": 1.52, "iao_charge_in_the_clean_stack": 1.57}, {"atom": "Hf6", "bonds_angstrom": {"O107": 2.04, "O119": 2.078, "O98": 2.115, "O79": 2.204, "O171": 2.205, "O77": 2.244, "O191": 2.332}, "iao_charge": 1.58, "iao_charge_in_the_clean_stack": 1.59}, {"atom": "O80", "bonds_angstrom": {"Hf24": 2.007, "Zr3": 2.021, "Hf20": 2.177}, "bond_angles_degrees": [99.1, 114.2, 136.0], "iao_charge": -0.76, "iao_charge_in_the_clean_stack": -0.81}, {"atom": "Zr9", "bonds_angstrom": {"O184": 2.033, "O160": 2.058, "O56": 2.093, "O163": 2.115, "O113": 2.132, "O100": 2.619, "O64": 2.725}, "iao_charge": 1.64, "iao_charge_in_the_clean_stack": 1.63}], "distances_across_the_defect_angstrom": {"Hf24–Hf20": 3.18, "Hf40–Hf20": 4.01, "Hf24–Hf40": 4.38}, "new_bonds_angstrom": {"Zr3–O210": 2.46, "Hf6–O79": 2.2, "Zr9–O64": 2.72, "Zr9–O100": 2.62, "Hf14–O171": 2.34, "Hf20–O80": 2.18, "Hf20–H227": 2.04, "Hf24–H227": 1.94, "Zr35–O120": 2.27, "Hf40–O209": 2.25, "O215–H226": 1.0}, "broken_bonds_angstrom": {"Hf6–O80": 3.14, "Zr9–O204": 3.19, "Zr11–O69": 3.2, "Hf12–O194": 3.0, "Zr17–O78": 3.1, "Zr35–O43": 3.25}, "largest_move_of_a_host_atom_angstrom": {"within 5 Å": 1.11, "beyond": 0.67}, "localised_orbitals": [{"eV": -0.25, "spin": "both", "filling": 1.0, "share_on_the_near_atoms": 0.77, "largest_shares": {"H227": 0.38, "O50": 0.1, "O80": 0.09}}], "included_correction_for_periodic_images_eV": 0.13, "near_atoms_angstrom": {"O195": [0.65, -0.43, -1.03], "H227": [-0.89, 1.02, 0.33], "Hf24": [-1.3, -0.86, 0.61], "Hf20": [-0.61, 1.25, -1.67], "O72": [0.09, -0.98, 1.96], "O80": [-1.9, -0.45, -1.26], "O91": [1.25, 2.02, -0.8], "Hf10": [2.47, 0.48, -0.55], "O179": [2.53, -0.2, 1.29], "Si126": [1.65, -1.4, 1.95], "H226": [2.54, -1.99, -0.34], "O191": [-1.67, -2.9, 0.14], "O161": [1.84, -2.68, 0.96], "O162": [-3.1, -0.53, 1.42], "O106": [0.11, 0.19, -3.44], "O77": [0.48, -3.18, -1.48], "O50": [-1.83, 2.97, -0.74], "O215": [2.98, -1.62, -1.15], "O69": [0.05, 3.02, -2.75], "O109": [-2.38, 1.09, -3.16], "O107": [-0.91, -2.09, -3.44], "Zr3": [-3.67, -0.4, -2.24], "O114": [-4.09, 1.3, -0.52], "Hf6": [-1.65, -3.46, -2.12], "Zr23": [1.45, -4.33, -0.16], "Hf40": [-3.42, 2.98, 0.61], "O46": [-2.26, 3.42, 2.16], "O79": [-3.62, -2.46, -2.23], "O207": [-4.65, 1.76], "O47": [3.52, -4.32, -0.41], "Zr1": [4.86, -2.86, -1.21], "O119": [-0.58, -4.96, -3.08], "O98": [-2.52, -5.23, -1.34], "O198": [-4.61, 3.79, -0.95], "O100": [4.09, 4.1, -2.05], "O163": [2.32, 3.94, -4.14], "O171": [-2.85, -4.31, -3.77], "O64": [-4.69, 3.25, -3.46], "O209": [-4.98, 4.41, 1.36], "O56": [4.32, 2.6, -5.13], "Zr9": [4.26, 4.62, -4.61], "O184": [3.48, -4.81, -5.64], "O160": [-5.28, -5.11, -3.91], "O113": [5.24, 4.45, -6.5]}}], "hydrogen's_vibrations_in_r²SCAN": {"charge": "+2", "stretches_with_only_that_bond's_atoms_moving_per_cm": [{"bond": "O215–H226", "length_angstrom": 1.004, "with_H": {"harmonic": 2947, "anharmonic_fundamental": 2502}, "with_D": {"harmonic": 2145, "anharmonic_fundamental": 1918}}], "harmonic_modes_of_its_H_with_all_other_atoms_held_per_cm": [800, 1001, 1157, 1258, 1545, 2851], "their_zero_point_energy_eV": {"H": 0.534, "D": 0.378}}, "higher_forms_with_the_passivant": {"charge +2": {"HSE06": [{"eV_higher": 0.14, "net_spin_moment_mu_B": 0, "new_bonds_angstrom": {"Zr3–O210": 2.5, "Hf6–O79": 2.15, "Zr9–O64": 2.7, "Zr9–O100": 2.64, "Hf14–O171": 2.33, "Hf20–O80": 2.16, "Hf20–H227": 2.04, "Hf24–H227": 1.95, "Zr35–O120": 2.29, "Hf40–O209": 2.25, "O161–H226": 1.01}, "broken_bonds_angstrom": {"Zr1–O79": 2.97, "Hf6–O80": 3.19, "Zr9–O204": 3.19, "Zr11–O69": 3.22, "Hf12–O194": 3.05, "Zr17–O78": 3.11, "Zr35–O43": 3.2}}], "r²SCAN": [{"eV_higher": 0.14, "net_spin_moment_mu_B": 0, "new_bonds_angstrom": {"Zr3–O210": 2.45, "Hf6–O79": 2.15, "Zr9–O64": 2.72, "Zr9–O100": 2.6, "Hf14–O171": 2.32, "Hf20–O80": 2.16, "Hf20–H227": 2.05, "Hf24–H227": 1.94, "Zr35–O120": 2.28, "Hf40–O209": 2.24, "O161–H226": 1.02}, "broken_bonds_angstrom": {"Zr1–O79": 2.96, "Hf6–O80": 3.16, "Zr9–O204": 3.18, "Zr11–O69": 3.17, "Hf12–O194": 3.04, "Zr17–O78": 3.04, "Zr35–O43": 3.22}}, {"eV_higher": 0.21, "net_spin_moment_mu_B": 0, "new_bonds_angstrom": {"Hf20–H227": 2.25, "Hf24–H227": 2.02, "Hf40–H227": 2.15, "O215–H226": 1.01}}, {"eV_higher": 0.32, "net_spin_moment_mu_B": 0, "new_bonds_angstrom": {"Hf20–H227": 2.25, "Hf24–H227": 2.01, "Hf40–H227": 2.15, "O161–H226": 1.01}}, {"eV_higher": 0.37, "net_spin_moment_mu_B": 0, "new_bonds_angstrom": {"Zr3–O210": 2.48, "Hf6–O79": 2.13, "Zr9–O64": 2.76, "Zr9–O100": 2.8, "Hf14–O171": 2.31, "Hf20–O80": 2.15, "Hf20–H227": 2.04, "Zr23–O71": 2.51, "Hf24–H227": 1.94, "Zr35–O120": 2.27, "Hf40–O209": 2.31, "O77–H226": 0.98}, "broken_bonds_angstrom": {"Zr1–O79": 2.99, "Hf6–O80": 3.2, "Zr9–O204": 3.14, "Zr11–O69": 3.22, "Hf12–O194": 3.02, "Zr17–O78": 3.04, "Zr35–O43": 3.18}}, {"eV_higher": 0.43, "net_spin_moment_mu_B": 0, "new_bonds_angstrom": {"Hf8–O71": 2.55, "Zr9–O100": 2.77, "Hf14–O171": 2.67, "Zr19–O76": 2.52, "Hf20–H227": 2.03, "Hf24–H227": 1.95, "Zr35–O120": 2.66, "Hf40–O209": 2.2, "O161–H226": 1.02}, "broken_bonds_angstrom": {"Zr17–O78": 2.87, "Zr35–O43": 3.18}}, {"eV_higher": 0.7, "net_spin_moment_mu_B": 0, "new_bonds_angstrom": {"Hf8–O71": 2.37, "Hf10–O210": 2.44, "Hf14–O171": 2.51, "Zr19–O76": 2.47, "Hf24–H227": 2.1, "Zr35–O120": 2.6, "Hf40–O209": 2.25, "Hf40–H227": 2.01, "O44–Si136": 1.93, "O195–H226": 0.97}, "broken_bonds_angstrom": {"Hf10–O195": 3.09, "Zr33–O195": 3.56}}, {"eV_higher": 0.85, "net_spin_moment_mu_B": 0, "new_bonds_angstrom": {"Hf6–H227": 2.3, "Hf20–H226": 2.32, "Hf24–H226": 2.0, "O80–H227": 0.99}}, {"eV_higher": 0.89, "net_spin_moment_mu_B": 0, "new_bonds_angstrom": {"Hf20–H227": 2.26, "Hf24–H227": 2.02, "Zr33–H226": 2.34, "Hf40–H227": 2.2, "O195–H226": 1.0}}, {"eV_higher": 2.78, "net_spin_moment_mu_B": 0, "new_bonds_angstrom": {"O46–H226": 1.01, "O72–H227": 0.97}}, {"eV_higher": 3.27, "net_spin_moment_mu_B": 0, "new_bonds_angstrom": {"O50–H227": 0.98, "O72–H226": 0.97}}]}}, "charges_tried_and_not_held_with_the_passivant": {"HSE06": {"+1": "an electron lay in the stack's own empty states, wholly or in part"}, "r²SCAN": {"+1": "an electron lay in the stack's own empty states, wholly or in part", "0": "an electron lay in the stack's own empty states, wholly or in part"}}, "run_times": ["r²SCAN relaxation in our DFT code, 32 runs (225 to 226 atoms): 86 to 932 s each on 16 vCPUs (AMD EPYC, Intel Xeon).", "search of the defect's forms with the learned potential PET-MAD, 6 runs (224 to 226 atoms): 142 to 816 s each on 16 vCPUs (AMD EPYC, Intel Xeon).", "r²SCAN single point with a search for lower states in our DFT code, 7 runs (225 to 226 atoms): 170 to 472 s each on 16 vCPUs (AMD EPYC, Intel Xeon).", "r²SCAN rough single points on the proposed forms in our DFT code, 18 runs (224 to 226 atoms): 51 to 192 s each on 16 vCPUs (AMD EPYC, AMD EPYC 9755, Intel Xeon, Intel Xeon 6975P-C).", "r²SCAN relaxation in our DFT code, 41 runs (224 to 226 atoms): 12 to 33 s each on one H100.", "relaxations with a learned potential, and not DFT, 19 runs (224 to 226 atoms): 7 to 23 s each on one shared H100.", "r²SCAN single point with a search for lower states in our DFT code, 6 runs (224 to 226 atoms): 14 to 21 s each on one H100.", "HSE06 relaxation in our DFT code (225 atoms): 561 s on 16 vCPUs (AMD EPYC).", "HSE06 single point with a search for lower states in our DFT code, 6 runs (225 to 226 atoms): 41 to 54 s each on one H200.", "HSE06 relaxation in our DFT code, 10 runs (224 to 226 atoms): 19 to 61 s each on one H100.", "HSE06 single point with a search for lower states in our DFT code, 6 runs (224 to 226 atoms): 43 to 53 s each on one H100.", "HISS single point with a search for lower states in our DFT code, 6 runs (224 to 226 atoms): 59 to 66 s each on one H100.", "HISS single point with a search for lower states in our DFT code (225 atoms): 69 s on one H200.", "TASK single point with a search for lower states in our DFT code, 6 runs (224 to 226 atoms): 14 to 22 s each on one H100.", "TASK single point with a search for lower states in our DFT code (225 atoms): 179 s on 16 vCPUs (AMD EPYC).", "r²SCAN displacements of hydrogen in our DFT code (226 atoms): 899 s on 16 vCPUs (Intel Xeon 6975P-C).", "HSE06 relaxation in our DFT code, 6 runs (226 atoms): 21 to 53 s each on one H200."]}